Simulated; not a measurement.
{"fragment": "N2O", "formula": "N2O", "covered_by": "CH2CHCHCH2*, 2 in the cell, or 1.8 a nm²", "face": "Mo(110)", "about": "Part of a network of reactions for the thermal atomic layer deposition of Mo on itself. The slab was cut from the crystal at rev-vdW-DF2's lattice (a = 3.149 Å), and is 6.7 Å thick, with its lowest 50% of atoms held. In rev-vdW-DF2's tests of this slab with Cl, CO and an adatom, a finer k-mesh than the energies' moved an energy of adsorption by up to 0.03 eV (1.5%), a wider cell (where the site was the same) by 0.02 eV (0.8%), and more held layers by 0.02 eV (0.9%), where the percentages are of those energies' mean size. ", "method": "Plane-wave PAW DFT in our DFT code. rev-vdW-DF2 made the structures and vibrations, from starts that learned potentials proposed, and r²SCAN+rVV10, optB88-vdW and RPBE are single points on those structures. optB88-vdW is close kin to rev-vdW-DF2, so their agreement shows little. RPBE has no dispersion, so it binds large fragments too weakly, to the slab and to each other. A star marks what is adsorbed. Energies are electronic, with no zero-point energy unless they say so. PET-MAD ran with D3 dispersion. The slab is Mo64, with its lowest 32 atoms held, in a cell of 1.12 nm² by 22.5 Å, with a dipole correction. Its k-mesh is 2×2 shifted for structures and 3×3 for energies, which are extrapolated from a Gaussian smearing of 0.2 eV. Each energy had a search for lower electronic states. rev-vdW-DF2's also tested for a magnet, and the other methods have spin only where it found one. In a bond or a structure the slab's atoms are marked (s) and the layer's (l), and z is from the slab's highest atom under the layer alone. Atoms count as bonded within 1.22 times the sum of their covalent radii plus 0.1 Å, and hollows of different stacking aren't told apart. Wavenumbers are with the slab held still, so by the reduced mass the stretch of a bond to one of its atoms is too low, by up to about half where that atom is much the lighter. The layer is held still too, so the stretch of a heavy atom's bond to one of its light atoms can be several times too low. The layer's copies are spectators, and whatever the equation names is added to them. Every structure has that same count, which stay whole on the slab but are arranged anew, and its energy is taken against the layer alone, as its own search arranged it, which needn't be the lowest way. What is added can squeeze the spectators into the rest of a small cell, which can cost more than on a wide face at this coverage. Only a metal atom that is added, bare or in a complex, may bond to spectators, and not if one of its ligands is their like. Any other bond to one counts as another species, and so as another step. Whether such a layer would form, or last at a process's temperature, isn't tested here.", "the_layer_alone_in_rev-vdW-DF2": {"copies_by_their_bonds": {"C to 2 Mo (×4); H to 1 Mo": 1, "C to 1 Mo; C to 2 Mo (×2); C to 3 Mo; H to 1 Mo (×2)": 1}}, "known_errors": ["Against 9 binding energies of H, O and small molecules on Ru, Rh and Ir, derived from measurements, the mean absolute error was 0.33 eV (29% of the mean size) in rev-vdW-DF2, 0.49 (43%) in r²SCAN+rVV10, 0.33 (29%) in optB88-vdW and 0.29 (25%) in RPBE. In rev-vdW-DF2, all of them were too strong. RPBE's error is mostly that of NH₃ and two alkanes, which it binds too weakly or not at all. In rev-vdW-DF2, 7 differences between them of over 0.2 eV (0.61 on average) were 25% off, and 100% had the right sign. So rev-vdW-DF2 missed our pass mark (0.2 eV and 25%, with differences under 50% off and 85% right in sign). Trends between faces are barely tested. No measured case had a halogen, a precursor or a large ligand, or was on Mo or a compound.", "That check is of clean faces. Among spectators only two values were checked, water's binding among O on Ru and CO's barrier to burning among O on Rh (with 0.44 of a layer, against the measured 0.5), and the mean absolute error was 0.18 eV (20% of the mean size) in rev-vdW-DF2, 0.33 (37%) in r²SCAN+rVV10, 0.18 (21%) in optB88-vdW and 0.27 (30%) in RPBE. These are too few for a pass.", "A lower arrangement may exist. A fragment that is no step's reactant has seldom had such a start.", "Of 161 random states and tops on covered faces, a search twice as long from another seed found one lower by over 0.1 eV for 29 (18%), by 1.12 eV at most, and only a higher one for 25. It found one for 1 of the 2 that had none.", "In 14 random cases with no spin in the narrower cells, VASP's r²SCAN+rVV10 gave the saddles' heights over their two ends within 0.008 eV of this program's on average (1.0% of their mean size), and 0.04 eV at worst."], "search": "The learned potential PET-MAD relaxed 56 starts, and then 32 changes to the lowest. The starts brought the free molecule down onto the layer or into a hole in it, or took its poses from the clean face, so a lower form may lie behind a barrier. Some were set aside, as it broke up (15 starts). Another learned potential relaxed the lowest again. DFT relaxed 4 of the proposed structures. The given state is from one that was taken from the path of a step.", "reaction": "N2O(g) → N2O*", "its_energy_eV": {"covered": {"rev-vdW-DF2": -2.87, "r²SCAN+rVV10": -3.08, "optB88-vdW": -2.96, "RPBE": -1.78, "range": "1.30 eV, 49% of their mean size (0.21 eV without RPBE)", "signs": "agree"}}, "entrance": "PET-MAD pressed the molecule through the layer onto the slab and lifted it off in several ways, and DFT relaxed only the highest point of the lowest one or two, with the height of its centre held and springs that keep its bonds from stretching far, which can raise it. A point whose layer then moved by over 0.8 Å is passed over, so the easiest way in may be lower. It lay 4.7 Å from the slab, and at -0.16 eV against the free molecule in rev-vdW-DF2. So no clear barrier over the gas was seen, but the potential may hide one further in.", "in_rev-vdW-DF2": {"bonded": "N to 3 Mo; N to 1 Mo; O to 1 Mo", "bonds_to_the_slab_Å": {"N1–Mo(s)": [2.06, 2.1, 2.19], "N2–Mo(s)": [2.18], "O3–Mo(s)": [1.99]}, "own_bonds_Å": {"N1–N2": 1.35, "N2–O3": 1.48}, "bader_charge_e": -1.69, "bader_charges_e": {"N1": -0.83, "N2": -0.12, "O3": -0.73}, "work_function_eV": {"the_layer_alone": 3.87, "with_it": 4.16}, "wavenumbers_cm-1": "125 207 308 397 405 445 543 677 980", "to_the_nearest_spectators_Å": ["O3–H(l) 2.26", "O3–H(l) 2.57"], "structure_Å": "N1 0.00 0.00 1.20; N2 1.14 0.13 1.90; O3 1.81 -1.19 1.83; Mo(s) 1.48 0.98 -0.08; Mo(s) -0.37 -1.55 -0.11; Mo(s) -1.31 1.06 -0.04; Mo(s) 2.42 -1.64 -0.01; H(l) 1.02 -3.18 2.55; H(l) 4.20 -0.61 2.58"}, "notes": ["On the clean face it relaxed to N2* + O*."], "doubts": ["Some of these results are doubtful; see the notes after them."], "notes_on_the_results": {"doubts": ["In rev-vdW-DF2 2 of 4 starts of N2O* didn't stay as they were. The lowest of those became N2* + O*, 2.62 eV below the given state, which may be short-lived.", "On PET-MAD 15 of 56 starts of N2O* broke up, so it may split where it reaches the slab, as most of those starts put it in a ready hole in the layer. Its state is only the lowest that stayed whole."]}, "run_times": ["a search for a fragment's layers with the learned potential PET-MAD (114 atoms): 840 s on 16 vCPUs (AMD EPYC).", "anneals by molecular dynamics, and relaxations with a learned potential, and not DFT (84 atoms): 120 s on one shared H100.", "relaxations with a learned potential, and not DFT, 2 runs (84 to 87 atoms): 1 to 2 s each on one shared H100.", "rev-vdW-DF2 relaxation of a slab in our DFT code, 9 runs (84 to 87 atoms): 59 to 910 s each on 16 vCPUs (AMD EPYC, Intel Xeon).", "rev-vdW-DF2 single point on a slab in our DFT code, with a search for lower electronic states, 6 runs (84 to 87 atoms): 33 to 807 s each on 16 vCPUs (AMD EPYC, Intel Xeon).", "a search for a fragment's poses with the learned potential PET-MAD (67 atoms): 565 s on 16 vCPUs (AMD EPYC).", "a search for a fragment's poses among spectators with the learned potential PET-MAD (87 atoms): 553 s on 16 vCPUs (AMD EPYC).", "r²SCAN+rVV10 single point on a slab in our DFT code, with a search for lower electronic states, 4 runs (84 to 87 atoms): 151 to 217 s each on 16 vCPUs (AMD EPYC).", "optB88-vdW single point on a slab in our DFT code, with a search for lower electronic states, 4 runs (84 to 87 atoms): 59 to 94 s each on 16 vCPUs (AMD EPYC, Intel Xeon).", "RPBE single point on a slab in our DFT code, with a search for lower electronic states, 4 runs (84 to 87 atoms): 43 to 83 s each on 16 vCPUs (AMD EPYC, Intel Xeon).", "rev-vdW-DF2 force constants of an adsorbate by finite differences in our DFT code (87 atoms): 227 s on 16 vCPUs (AMD EPYC).", "rev-vdW-DF2 relaxation with a molecule's height held in our DFT code, with the learned potential PET-MAD choosing the steps, 2 runs (87 atoms): 83 to 121 s each on 16 vCPUs (AMD EPYC, Intel Xeon)."]}